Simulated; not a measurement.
{"material": "amorphous Al₀.₈Mg₀.₂O₁.₄ on monolayer MoSe₂", "family": "amorphous insulators on monolayer channels", "design": {"channel": "MoSe2", "host": "Al", "guest": "Mg", "share": 0.2, "nitrogen": 0}, "what": "one periodic stack of amorphous Al₀.₈Mg₀.₂O₁.₄ and monolayer MoSe₂, with two interfaces", "formula": "Al48Mg12Mo12H8O88Se24", "method": "A stack is periodic, with one perfect trigonal prismatic sheet of 12 formula units between the two faces of a film of the insulator. The film was melted and quenched alone by the learned potential PET-MAD, with every mass set to 25 u, and four hydrogens on each face, which extra anions balance (two H₂O in an oxide). Restraints kept it within 21 Å, the anions apart, and each hydrogen on an anion near its face. That potential, with D3's dispersion, laid the sheet on the film and set the stack's height. Then r²SCAN+rVV10 relaxed its atoms for up to about eight steps at Γ, and r²SCAN at one other k-point lined up the sheet and the film's middle by the potentials at their atoms. The insulator's edges are medians over 6 cells of the glass alone, which PET-MAD quenched and r²SCAN relaxed. They are from PBE0 with 1/ε∞ of exact exchange, in one snapshot of PET-MAD's zero-point and 300 K vibrations. The sheet is cut from the 2H crystal, as r²SCAN+rVV10 relaxes that. Its edges are the free sheet's in HSE06, each moved as spin–orbit coupling moves r²SCAN's. The code is our DFT code, but for the crystal, the spin–orbit shifts and the glass's ε∞, which are VASP's.", "check_against_measurements": {"summary": "This method failed its check, against 20 barriers for holes by photoemission on MoS₂ and WS₂ of one or more layers. A change of insulator was 1.31 eV off (root mean square), where 0.5 was allowed and predicting no change gives 1.28. The values were 1.0 eV off, and the worst, one each of TiO₂ and ZnO, 2.5 eV. Three changes of channel on silica were 0.95 eV off, against 0.57. Six conduction edges by internal photoemission were from 0.4 eV too low to 1.4 eV too high. These figures are from before hydrogen was tethered to the anions in the melt. The channel's gap, which the barrier for electrons subtracts, is unchecked, as are the density, the permittivity and the bonds.", "properties": {}}, "caveats": ["The barriers rest on the dipoles of the film's faces, which the potential and the assumed amount of hydrogen set, and the standard errors leave that out. The potential feels no long-range field, and nothing keeps a film unpolarised. So a stack's barriers are for the film's middle, between faces whose own can differ by 2 eV. An insulator that is grown on a sheet may meet it quite differently, and its screening of the sheet's gap isn't included.", "A stack has a gap if r²SCAN gives it over 0.3 eV at its one k-point. The others are averaged in, and the mean is unsound if they are the majority.", "By our own rule, a cell is partly crystallised if its cations' strongest Bragg peak is over half a perfect crystal's. Glassy ones have 0.15 to 0.4 of it, and some lie between.", "The hybrid's gaps of these glasses can miss those of real films by about 2 eV either way. Silica's is 9.9 eV against a measured 8.9 (Afanas'ev and Stesmans, 2000).", "The quick quench leaves defects in some films, such as molecules of water, or silicon with under four anions."], "this_stack": {"electron_barrier_ev": 2.459, "hole_barrier_ev": 2.725, "r2scan_gap_at_one_k_point_ev": 1.843}, "mean_of_all_stacks": {"electron_barrier_ev": 2.07, "hole_barrier_ev": 3.113, "percent_with_a_gap": 100.0}, "partly_crystallised": false, "strongest_bragg_peak_of_the_cations": 0.18, "closest_pair_across_without_hydrogen": {"atoms": "Se–O", "angstrom": 2.85}, "hydrogens_on_no_anion": 0, "oxygens_with_two_or_more_hydrogens": 1, "quench_ps": 15.3, "structure_from_learned_potential": {"lattice_angstrom": [[11.46, 0.0, 0.0], [-5.73, 9.924, 0.0], [0.0, 0.0, 25.166]], "sites_fractional": [["Mo", 0.1466, 0.6454, 0.0638], ["Se", 0.8138, 0.3123, 0.9983], ["Se", 0.8121, 0.3109, 0.1302], ["Mo", 0.3123, 0.9779, 0.0629], ["Se", 0.9794, 0.6436, 0.9977], ["Se", 0.9794, 0.6453, 0.1293], ["Mo", 0.1449, 0.1457, 0.0634], ["Se", 0.8114, 0.8103, 0.9973], ["Se", 0.8127, 0.8116, 0.1298], ["Mo", 0.3106, 0.4771, 0.0651], ["Se", 0.9795, 0.1458, 0.9976], ["Se", 0.9784, 0.1443, 0.1294], ["Mo", 0.4784, 0.8109, 0.0643], ["Se", 0.1459, 0.478, 0.9986], ["Se", 0.1451, 0.4791, 0.1304], ["Mo", 0.4789, 0.3131, 0.0638], ["Se", 0.145, 0.978, 0.9973], ["Se", 0.1428, 0.976, 0.1268], ["Mo", 0.6466, 0.645, 0.0644], ["Se", 0.3109, 0.3121, 0.9987], ["Se", 0.3117, 0.3104, 0.1301], ["Mo", 0.8145, 0.9775, 0.0635], ["Se", 0.4772, 0.6417, 1.0], ["Se", 0.4792, 0.6454, 0.1303], ["Mo", 0.6475, 0.1464, 0.064], ["Se", 0.3126, 0.8114, 0.9975], ["Se", 0.3133, 0.8133, 0.1297], ["Mo", 0.813, 0.478, 0.0642], ["Se", 0.48, 0.1459, 0.998], ["Se", 0.4795, 0.1461, 0.1282], ["Mo", 0.9768, 0.8093, 0.0629], ["Se", 0.6478, 0.4797, 0.9985], ["Se", 0.6455, 0.4779, 0.1301], ["Mo", 0.9797, 0.3121, 0.0642], ["Se", 0.6471, 0.979, 0.999], ["Se", 0.6473, 0.9781, 0.1288], ["O", 0.9835, 0.6397, 0.7069], ["O", 0.41, 0.3231, 0.7986], ["Mg", 0.8843, 0.1726, 0.6779], ["Al", 0.4512, 0.4447, 0.567], ["O", 0.7987, 0.0569, 0.25], ["Al", 0.3406, 0.6735, 0.3775], ["O", 0.5317, 0.8032, 0.8938], ["O", 0.159, 0.3112, 0.5624], ["O", 0.8613, 0.6268, 0.3974], ["O", 0.2399, 0.9188, 0.6345], ["Al", 0.4054, 0.6311, 0.4875], ["O", 0.2541, 0.0406, 0.8514], ["Mg", 0.8728, 0.4503, 0.3843], ["O", 0.9016, 0.6396, 0.5364], ["Al", 0.4521, 0.9862, 0.3588], ["O", 0.7653, 0.0019, 0.7206], ["O", 0.6862, 0.984, 0.4171], ["Al", 0.5502, 0.7088, 0.8365], ["O", 0.1793, 0.2302, 0.8682], ["O", 0.5466, 0.4579, 0.679], ["O", 0.5738, 0.7482, 0.6902], ["Al", 0.5411, 0.4104, 0.3077], ["Al", 0.0956, 0.4716, 0.3292], ["Al", 0.0086, 0.2787, 0.5176], ["Mg", 0.262, 0.2885, 0.496], ["Al", 0.938, 0.9064, 0.5297], ["Mg", 0.0984, 0.696, 0.7702], ["O", 0.1272, 0.3424, 0.7853], ["Al", 0.2824, 0.5118, 0.7751], ["O", 0.8638, 0.9734, 0.4842], ["Al", 0.3079, 0.9976, 0.6984], ["Mg", 0.0487, 0.7323, 0.356], ["O", 0.0628, 0.4565, 0.5218], ["Al", 0.7335, 0.1217, 0.3729], ["O", 0.0918, 0.0636, 0.7758], ["O", 0.5431, 0.2807, 0.2756], ["O", 0.5623, 0.7686, 0.4722], ["O", 0.6332, 0.6171, 0.8454], ["Al", 0.7795, 0.6464, 0.5772], ["O", 0.29, 0.0813, 0.2349], ["O", 0.8304, 0.1917, 0.4849], ["O", 0.1026, 0.6875, 0.4457], ["Al", 0.5756, 0.3083, 0.5524], ["Al", 0.7097, 0.6105, 0.3744], ["O", 0.7601, 0.7855, 0.3955], ["O", 0.6909, 0.3359, 0.7127], ["O", 0.4278, 0.8473, 0.6176], ["O", 0.9169, 0.4349, 0.7943], ["Al", 0.2551, 0.7786, 0.6246], ["O", 0.8015, 0.8029, 0.5666], ["O", 0.5773, 0.4181, 0.3795], ["O", 0.6238, 0.9945, 0.5384], ["O", 0.278, 0.1363, 0.6954], ["O", 0.0958, 0.1975, 0.2568], ["Al", 0.6884, 0.442, 0.6569], ["O", 0.219, 0.8966, 0.7524], ["Al", 0.0336, 0.4171, 0.7604], ["Al", 0.9883, 0.5167, 0.6658], ["Al", 0.1006, 0.5289, 0.455], ["O", 0.7838, 0.6274, 0.646], ["Al", 0.2208, 0.9955, 0.302], ["O", 0.3178, 0.2165, 0.4361], ["O", 0.5003, 0.6841, 0.3666], ["Mg", 0.2709, 0.044, 0.5714], ["O", 0.6476, 0.8551, 0.7982], ["O", 0.9772, 0.8384, 0.4699], ["Al", 0.5072, 0.6374, 0.2979], ["Al", 0.62, 0.8084, 0.4081], ["O", 0.9102, 0.1695, 0.5762], ["O", 0.6253, 0.4877, 0.5646], ["O", 0.1436, 0.6067, 0.6262], ["Al", 0.4835, 0.5722, 0.6747], ["Al", 0.9125, 0.9164, 0.4268], ["Al", 0.9347, 0.1805, 0.2812], ["O", 0.339, 0.9405, 0.5239], ["O", 0.9921, 0.358, 0.273], ["O", 0.7336, 0.2616, 0.3998], ["O", 0.6465, 0.5956, 0.3085], ["O", 0.8781, 0.4677, 0.4661], ["O", 0.01, 0.7725, 0.8167], ["O", 0.0646, 0.8464, 0.2901], ["O", 0.3443, 0.6964, 0.5357], ["O", 0.7912, 0.7347, 0.7455], ["O", 0.5885, 0.2993, 0.4797], ["O", 0.1792, 0.5813, 0.7591], ["Al", 0.4422, 0.8741, 0.5476], ["O", 0.6926, 0.1628, 0.7858], ["Al", 0.058, 0.1775, 0.8124], ["Mg", 0.391, 0.3254, 0.7212], ["O", 0.0345, 0.0667, 0.3967], ["Al", 0.7317, 0.0067, 0.485], ["O", 0.3856, 0.5912, 0.828], ["Al", 0.2002, 0.0933, 0.3936], ["O", 0.7296, 0.2853, 0.5454], ["O", 0.4776, 0.0368, 0.6975], ["Al", 0.7098, 0.8267, 0.7351], ["Mg", 0.8148, 0.6522, 0.8113], ["O", 0.2626, 0.5976, 0.3198], ["Al", 0.4662, 0.1147, 0.2526], ["O", 0.5554, 0.7853, 0.264], ["Al", 0.4899, 0.2613, 0.4222], ["O", 0.1757, 0.9302, 0.3806], ["O", 0.4032, 0.4391, 0.2896], ["O", 0.7044, 0.1211, 0.6416], ["O", 0.4537, 0.1003, 0.4034], ["O", 0.0939, 0.2634, 0.4627], ["O", 0.3742, 0.835, 0.3942], ["O", 0.5743, 0.2708, 0.6224], ["Al", 0.7462, 0.2945, 0.4709], ["O", 0.399, 0.4823, 0.5065], ["O", 0.0296, 0.4115, 0.3999], ["O", 0.1509, 0.3338, 0.3429], ["Mg", 0.9055, 0.4751, 0.5516], ["O", 0.4669, 0.328, 0.8909], ["Al", 0.0608, 0.16, 0.597], ["Al", 0.9004, 0.7339, 0.6942], ["O", 0.3557, 0.4811, 0.7213], ["Al", 0.9381, 0.6575, 0.4667], ["Al", 0.7465, 0.3358, 0.7807], ["O", 0.4034, 0.5295, 0.6117], ["O", 0.0857, 0.0385, 0.5608], ["Mg", 0.2328, 0.5187, 0.5802], ["O", 0.8475, 0.4511, 0.625], ["O", 0.253, 0.1566, 0.3277], ["Al", 0.745, 0.0459, 0.7894], ["Al", 0.1383, 0.9386, 0.8038], ["O", 0.5467, 0.0383, 0.2235], ["Al", 0.0982, 0.0595, 0.7037], ["Al", 0.0394, 0.2474, 0.3965], ["Mg", 0.5684, 0.9238, 0.673], ["Al", 0.2423, 0.2932, 0.3005], ["O", 0.3918, 0.2633, 0.5544], ["Al", 0.7431, 0.1495, 0.5731], ["O", 0.8915, 0.1043, 0.8247], ["Al", 0.3227, 0.2089, 0.851], ["Al", 0.5556, 0.4408, 0.8344], ["O", 0.8947, 0.1653, 0.3511], ["O", 0.0031, 0.9001, 0.6804], ["Mg", 0.2688, 0.8801, 0.4465], ["O", 0.3685, 0.9888, 0.3024], ["O", 0.0475, 0.1564, 0.6655], ["O", 0.0007, 0.5566, 0.3286], ["O", 0.9796, 0.3691, 0.6945], ["O", 0.2766, 0.5842, 0.438], ["Al", 0.6088, 0.1874, 0.6735], ["O", 0.6068, 0.0239, 0.3274], ["Al", 0.6235, 0.9627, 0.2601], ["O", 0.699, 0.443, 0.8138], ["H", 0.0929, 0.1434, 0.2271], ["H", 0.2494, 0.0347, 0.2021], ["H", 0.9353, 0.3912, 0.2598], ["H", 0.0376, 0.8055, 0.2557], ["H", 0.2031, 0.3208, 0.8784], ["H", 0.5019, 0.3186, 0.9243], ["H", 0.4603, 0.7493, 0.9189], ["H", 0.6037, 0.8762, 0.914]]}, "structure_after_r2scan": {"lattice_angstrom": [[11.46, 0.0, 0.0], [-5.73, 9.924, 0.0], [0.0, 0.0, 25.166]], "sites_fractional": [["Mo", 0.1293, 0.6212, 0.0671], ["Se", 0.7963, 0.2879, 0.0008], ["Se", 0.7945, 0.2857, 0.1341], ["Mo", 0.2957, 0.9536, 0.0658], ["Se", 0.9618, 0.6187, 0.0008], ["Se", 0.9621, 0.6205, 0.1332], ["Mo", 0.1285, 0.1209, 0.0661], ["Se", 0.7938, 0.7858, 0.0002], ["Se", 0.7954, 0.7872, 0.1334], ["Mo", 0.2944, 0.4534, 0.0678], ["Se", 0.962, 0.1213, 0.0004], ["Se", 0.9619, 0.1194, 0.1325], ["Mo", 0.4618, 0.7866, 0.0674], ["Se", 0.1284, 0.4536, 0.0014], ["Se", 0.1279, 0.4541, 0.1336], ["Mo", 0.4615, 0.2884, 0.0661], ["Se", 0.1275, 0.9528, 0.9999], ["Se", 0.1262, 0.9513, 0.1306], ["Mo", 0.6289, 0.6212, 0.0676], ["Se", 0.294, 0.2883, 0.0008], ["Se", 0.2951, 0.2867, 0.133], ["Mo", 0.7964, 0.9529, 0.0666], ["Se", 0.4606, 0.6179, 0.0022], ["Se", 0.4619, 0.6206, 0.1341], ["Mo", 0.6299, 0.1218, 0.0669], ["Se", 0.2958, 0.7861, 0.0006], ["Se", 0.2964, 0.7889, 0.1334], ["Mo", 0.7961, 0.4529, 0.0675], ["Se", 0.4629, 0.1213, 0.0002], ["Se", 0.4629, 0.1225, 0.1309], ["Mo", 0.9596, 0.7848, 0.0661], ["Se", 0.6317, 0.4563, 0.0017], ["Se", 0.628, 0.4532, 0.1333], ["Mo", 0.9613, 0.2869, 0.0673], ["Se", 0.6297, 0.9546, 0.0019], ["Se", 0.6302, 0.9544, 0.1326], ["O", 0.9831, 0.6323, 0.7098], ["O", 0.4188, 0.3202, 0.7956], ["Mg", 0.8929, 0.1743, 0.6819], ["Al", 0.4598, 0.4559, 0.5647], ["O", 0.7958, 0.0624, 0.2507], ["Al", 0.3351, 0.6815, 0.3809], ["O", 0.527, 0.7845, 0.8947], ["O", 0.1663, 0.3191, 0.5617], ["O", 0.8577, 0.6402, 0.3951], ["O", 0.2542, 0.9031, 0.625], ["Al", 0.3742, 0.6323, 0.4941], ["O", 0.2654, 0.0391, 0.8471], ["Mg", 0.8765, 0.4665, 0.3784], ["O", 0.9061, 0.6493, 0.5351], ["Al", 0.4523, 0.9955, 0.358], ["O", 0.7722, 0.9988, 0.7201], ["O", 0.6877, 0.9976, 0.4218], ["Al", 0.5588, 0.7042, 0.8359], ["O", 0.1857, 0.2234, 0.8659], ["O", 0.5567, 0.4565, 0.678], ["O", 0.58, 0.7451, 0.6903], ["Al", 0.5361, 0.425, 0.3092], ["Al", 0.1035, 0.4814, 0.3283], ["Al", 0.0235, 0.297, 0.5145], ["Mg", 0.2722, 0.2995, 0.495], ["Al", 0.9407, 0.9134, 0.5301], ["Mg", 0.1155, 0.7025, 0.7674], ["O", 0.1357, 0.3399, 0.7844], ["Al", 0.2897, 0.5073, 0.7742], ["O", 0.87, 0.9876, 0.4866], ["Al", 0.3098, 0.9834, 0.6891], ["Mg", 0.0532, 0.7485, 0.3572], ["O", 0.0651, 0.4672, 0.5208], ["Al", 0.7321, 0.1324, 0.3745], ["O", 0.1046, 0.0659, 0.7708], ["O", 0.5413, 0.2967, 0.2759], ["O", 0.5188, 0.7937, 0.4824], ["O", 0.6436, 0.615, 0.8441], ["Al", 0.7849, 0.6547, 0.577], ["O", 0.2887, 0.0942, 0.2355], ["O", 0.8608, 0.227, 0.4731], ["O", 0.1033, 0.7057, 0.4428], ["Al", 0.585, 0.3195, 0.5501], ["Al", 0.699, 0.6205, 0.378], ["O", 0.7409, 0.7857, 0.4087], ["O", 0.6958, 0.3316, 0.7123], ["O", 0.4644, 0.8629, 0.6056], ["O", 0.9179, 0.4175, 0.7981], ["Al", 0.2833, 0.7707, 0.6045], ["O", 0.8031, 0.8098, 0.5669], ["O", 0.5726, 0.4269, 0.3811], ["O", 0.6501, 0.0332, 0.5344], ["O", 0.2849, 0.1284, 0.6868], ["O", 0.0913, 0.2032, 0.2564], ["Al", 0.7019, 0.4436, 0.6571], ["O", 0.2276, 0.8967, 0.747], ["Al", 0.0403, 0.4157, 0.7626], ["Al", 0.0026, 0.5206, 0.6669], ["Al", 0.0858, 0.5391, 0.454], ["O", 0.7934, 0.6285, 0.6448], ["Al", 0.2207, 0.0073, 0.3037], ["O", 0.3209, 0.2201, 0.4365], ["O", 0.496, 0.6954, 0.3761], ["Mg", 0.2793, 0.0389, 0.568], ["O", 0.6547, 0.8517, 0.7984], ["O", 0.9759, 0.8481, 0.4694], ["Al", 0.4817, 0.6437, 0.3041], ["Al", 0.6058, 0.8196, 0.4202], ["O", 0.9176, 0.1814, 0.5697], ["O", 0.6329, 0.4982, 0.5621], ["O", 0.1594, 0.6095, 0.6307], ["Al", 0.492, 0.5696, 0.6749], ["Al", 0.9059, 0.9234, 0.4281], ["Al", 0.9316, 0.1869, 0.2821], ["O", 0.3585, 0.9484, 0.518], ["O", 0.9911, 0.3662, 0.2739], ["O", 0.7362, 0.2792, 0.3966], ["O", 0.6331, 0.6091, 0.3134], ["O", 0.8916, 0.4876, 0.4617], ["O", 0.0225, 0.7742, 0.8139], ["O", 0.0654, 0.8592, 0.2906], ["O", 0.3093, 0.689, 0.5448], ["O", 0.8011, 0.7362, 0.7444], ["O", 0.5984, 0.3123, 0.4782], ["O", 0.1859, 0.5787, 0.7616], ["Al", 0.4766, 0.8913, 0.5352], ["O", 0.6919, 0.1536, 0.7857], ["Al", 0.0668, 0.1742, 0.8097], ["Mg", 0.3985, 0.3181, 0.7177], ["O", 0.027, 0.0714, 0.3969], ["Al", 0.765, 0.0535, 0.4845], ["O", 0.3942, 0.5861, 0.8269], ["Al", 0.1948, 0.1042, 0.3944], ["O", 0.749, 0.305, 0.5416], ["O", 0.4822, 0.0309, 0.6919], ["Al", 0.7159, 0.8244, 0.7347], ["Mg", 0.8267, 0.6499, 0.8093], ["O", 0.2799, 0.6011, 0.3204], ["Al", 0.4667, 0.1302, 0.2534], ["O", 0.5417, 0.7932, 0.2686], ["Al", 0.4938, 0.2677, 0.4218], ["O", 0.1791, 0.9455, 0.3799], ["O", 0.3954, 0.4462, 0.2903], ["O", 0.721, 0.1308, 0.6433], ["O", 0.4612, 0.1069, 0.405], ["O", 0.1096, 0.2795, 0.4604], ["O", 0.3671, 0.8429, 0.3914], ["O", 0.5894, 0.2737, 0.6191], ["Al", 0.7589, 0.3151, 0.4675], ["O", 0.4023, 0.4991, 0.5064], ["O", 0.031, 0.4239, 0.3975], ["O", 0.1453, 0.339, 0.3419], ["Mg", 0.917, 0.4894, 0.5525], ["O", 0.472, 0.3281, 0.8887], ["Al", 0.0642, 0.1651, 0.5938], ["Al", 0.9095, 0.733, 0.6936], ["O", 0.3616, 0.4755, 0.72], ["Al", 0.9393, 0.672, 0.4649], ["Al", 0.75, 0.3277, 0.7804], ["O", 0.4112, 0.5331, 0.6123], ["O", 0.0922, 0.0441, 0.5593], ["Mg", 0.2306, 0.5083, 0.589], ["O", 0.861, 0.4537, 0.6259], ["O", 0.2507, 0.1673, 0.3288], ["Al", 0.7493, 0.0407, 0.7889], ["Al", 0.1499, 0.9398, 0.7992], ["O", 0.5495, 0.0534, 0.2258], ["Al", 0.1069, 0.0576, 0.6984], ["Al", 0.0356, 0.2604, 0.3972], ["Mg", 0.58, 0.9233, 0.6675], ["Al", 0.2375, 0.2993, 0.2997], ["O", 0.4028, 0.2771, 0.5519], ["Al", 0.7559, 0.1734, 0.5765], ["O", 0.9, 0.1006, 0.8217], ["Al", 0.3314, 0.2069, 0.8482], ["Al", 0.5635, 0.439, 0.832], ["O", 0.8913, 0.1729, 0.3518], ["O", 0.0152, 0.8965, 0.6767], ["Mg", 0.2758, 0.8982, 0.4445], ["O", 0.3703, 0.0042, 0.3026], ["O", 0.0499, 0.1536, 0.6624], ["O", 0.0212, 0.5793, 0.3282], ["O", 0.9898, 0.371, 0.696], ["O", 0.2635, 0.5946, 0.4405], ["Al", 0.6131, 0.1857, 0.6724], ["O", 0.6074, 0.0322, 0.3292], ["Al", 0.6206, 0.9707, 0.2623], ["O", 0.7061, 0.4397, 0.8118], ["H", 0.0876, 0.1445, 0.2283], ["H", 0.2468, 0.0405, 0.2042], ["H", 0.9395, 0.401, 0.2569], ["H", 0.0354, 0.8183, 0.2563], ["H", 0.2062, 0.3111, 0.8787], ["H", 0.5061, 0.3242, 0.9231], ["H", 0.434, 0.7418, 0.9058], ["H", 0.5816, 0.861, 0.9178]]}, "definitions": "The barrier for holes is the channel's valence edge less the insulator's, and that for electrons is the insulator's conduction edge less the channel's. By our own rule, the glass's valence edge passes over one filled level for every 20 anions, which in oxides usually puts it 0.2 to 0.7 eV under the highest, and with nitrogen can put it further. Its conduction edge passes over up to as many empty levels that are spread over fewer than ten atoms.", "run_times": ["r²SCAN and HSE06 on the channel in our DFT code, 2 runs (3 to 12 atoms): 10 to 58 s each on 16 vCPUs (AMD EPYC).", "melt, quench and vibrations of the glass with PET-MAD, 6 runs (120 atoms): 1,024 to 1,135 s each on 4 vCPUs (Intel Xeon).", "r²SCAN relaxation of the glass in our DFT code, 6 runs (120 atoms): 125 to 513 s each on 16 vCPUs (AMD EPYC, Intel Xeon).", "levels of the glass in our DFT code, once with HSE06 and twice with dielectric-dependent PBE0, 6 runs (120 atoms): 179 to 343 s each on 16 vCPUs (AMD EPYC, Intel Xeon).", "melt and quench of the film with PET-MAD, 16 runs (156 atoms): 2,537 to 3,203 s each on 4 vCPUs (AMD EPYC).", "relaxation of the sheet on the film with PET-MAD and D3, 16 runs (192 atoms): 415 to 857 s each on 4 vCPUs (AMD EPYC).", "r²SCAN+rVV10 relaxation of the stack in our DFT code, 16 runs (192 atoms): 64 to 201 s each on 16 vCPUs (AMD EPYC, Intel Xeon)."]}